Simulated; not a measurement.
{"formula": "K2PtCl6", "space_group": "Fm-3m", "property": "lattice thermal conductivity", "of": {"temperature_K": 300}, "method": {"name": "harmonic phonons by finite displacements in r²SCAN+rVV10", "program": "Our DFT code for the forces and phonopy 4.13 for the interpolation, with our own scripts for the force constants and sums", "known_error": "In our tests of r²SCAN, 11 of 136 crystals with a measured structure had an imaginary mode, and in 7 crystals whose lowest mode was at 20i to 73i cm⁻¹, VASP's lay within 9 cm⁻¹ of it."}, "notes": ["The values leave out spin–orbit coupling.", "The remaining notes are on the crystal's structure and ground state.", "In our tests on compounds of Rh, Ir, Pd, Pt or Au with oxygen or a halogen, the gap in r²SCAN+rVV10 was typically 30 to 50% narrower than HSE06's, which may itself be too wide.", "With spin–orbit coupling a gap in r²SCAN+rVV10 is usually too narrow, so it needn't be nearer the real one than the gap without."], "caution": "Some of these results are doubtful; see the notes after them.", "values": {"conductivity_W_per_m_K": null}, "structure": {"cell": {"a": 9.661}, "sites": [["K", "8c", 0.25, 0.25, 0.25], ["Pt", "4a", 0, 0, 0], ["Cl", "24e", 0.2407, 0, 0]], "relaxed_in": "r²SCAN+rVV10", "starting_structure": "a measured one from the Crystallography Open Database"}, "ground_state": {"method": "r²SCAN+rVV10", "program": "our DFT code", "energy_above_hull_meV_per_atom": 0, "magnetic_order": "none"}, "notes_on_the_results": {"notes": ["No conductivity was calculated, since the Boltzmann equation needs every phonon to be real.", "There are imaginary modes at 3 of the 6 wavevectors that were calculated. The lowest calculated mode is 15i cm⁻¹ at Γ. It has 100% of its kinetic energy on Cl. Cl moves furthest. So the crystal would probably distort at 0 K, unless zero-point motion prevents it. Heat can make such a structure stable, which harmonic phonons can't show.", "The remaining notes are on the crystal's structure and ground state.", "An estimate puts this formula's other structure higher. It rests on a stored DFT result in our DFT code's r²SCAN, shifted by a fit to the scale of our DFT code's r²SCAN+rVV10. Only the shift depends on a structure that a learned potential relaxed."]}, "run_times": {"this_property": ["Our DFT code, r²SCAN+rVV10 single point (9 atoms, 128 k-points): 9 s on 4 vCPUs (AMD EPYC).", "Our DFT code, r²SCAN+rVV10 single point, 22 runs: from 9 s (9 atoms, 128 k-points) to 41 s (36 atoms, 32 k-points) on 16 vCPUs (AMD EPYC), summing to 8.8 min.", "Our DFT code, r²SCAN DFPT permittivity and Born charges with their ground state (9 atoms, 4×4×4 k-mesh, further k-points of its own for the field's response): 17 s on 4 vCPUs (AMD EPYC).", "phonopy, phonon spectrum and thermal properties from given force constants (9 atoms): 3 s on 4 vCPUs (AMD EPYC).", "phonopy, phonon density of states from given force constants (9 atoms): 3 s on 4 vCPUs (AMD EPYC).", "Together these used 2.4 vCPU-hours."]}}